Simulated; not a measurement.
{"material": "amorphous MgSnO₃ on Ge", "family": "amorphous insulators on silicon, germanium and other cubic channels", "design": {"channel": "Ge", "host": "Sn", "guest": "Mg", "share": 0.5, "nitrogen": 0}, "what": "band alignment of amorphous MgSnO₃ and Ge(001), as the mean of 10 stacks", "method": "A stack is periodic, with two abrupt interfaces on Ge(001), and has no native oxide, interlayer, hydrogen or fixed charge. The insulator has just enough extra anions to take the electrons of the faces' cut bonds. The insulator was melted and quenched between the faces by the learned potential PET-MAD, with every mass set to 25 u, under restraints that keep the channel whole, its back bonds free of anions, the anions apart and the film unpolarised. Then r²SCAN relaxed it for up to about eight steps at one k-point, with the channel's inner planes held, and lined up the two sides by the potentials at their atoms. The insulator's edges are medians over 6 cells of the glass alone, which PET-MAD quenched and r²SCAN relaxed. They are from PBE0 with 1/ε∞ of exact exchange, in one snapshot of PET-MAD's zero-point and 300 K vibrations. The channel's edges are HSE06's at r²SCAN's lattice, with the valence edge raised as spin–orbit coupling raises r²SCAN's. The code is our DFT code, but for the channel's lattice and spin–orbit shift and the glass's ε∞, which are VASP's. The optical permittivity is from r²SCAN in VASP.", "check_against_measurements": {"summary": "This method failed its check, against internal photoemission from one group on 12 channels and photoemission from seven groups on silicon. Between channels, a change in the insulator's conduction edge over the channel's valence edge was 0.68 eV off (root mean square), where 0.5 was allowed and predicting no change gives 0.70. A change of insulator was 0.69 eV off for electrons, against 0.64, and 0.87 for holes, against 0.92. Without silica, both were about twice as far off as predicting no change. Against internal photoemission, the conduction edges of insulators other than silica lay 0.5 eV too low on silicon, on average, and 0.5 eV too high on germanium. Barriers for holes were 0.7 eV too high on average, and Al₂O₃'s and HfO₂'s on silicon 0.9 to 2.3 eV too high. Nine of the alloy channels weren't compared, SiGe among them. The channel's gap, which the barrier for electrons subtracts, is unchecked, as are the density, the permittivity and the bonds.", "properties": {}}, "caveats": ["The potential feels no long-range field, and it sets where the ions near the interface end up, and so the interface's dipole. Melting eight pairs again in r²SCAN moved their mean barriers by up to 0.7 eV, and the standard errors leave that out.", "A stack has a gap if r²SCAN gives it over 0.3 eV at its one k-point. The others are averaged in, and the mean is unsound if they are the majority.", "By our own rule, a cell is partly crystallised if its cations' strongest Bragg peak is over half a perfect crystal's. Glassy ones have 0.15 to 0.4 of it, and some lie between.", "The hybrid's gaps of these glasses can miss those of real films by about 2 eV either way. Silica's is 9.9 eV against a measured 8.9 (Afanas'ev and Stesmans, 2000)."], "percent_of_stacks_with_a_gap": 30.0, "channel_gap_ev": 0.618, "values": {"electron_barrier_ev": null, "hole_barrier_ev": null, "insulator_gap_ev": 4.0, "density_g_cm3": 5.04, "optical_permittivity": 3.548}, "standard_errors_of_sampling": {"electron_barrier_ev": 0.1, "hole_barrier_ev": 0.111, "insulator_gap_ev": 0.071, "density_g_cm3": 0.053, "optical_permittivity": 0.029}, "standard_deviation_between_stacks_ev": 0.306, "with_the_glass_edges_from": {"r2scan": {"electron_barrier_ev": null, "hole_barrier_ev": null}, "hse06": {"electron_barrier_ev": null, "hole_barrier_ev": null}, "dielectric_dependent_pbe0_at_rest": {"electron_barrier_ev": null, "hole_barrier_ev": null}}, "partly_crystallised_but_counted_with_the_rest": {"stacks": "0 of 10", "cells_of_the_glass": "0 of 6"}, "definitions": "The barrier for holes is the channel's valence edge less the insulator's, and that for electrons is the insulator's conduction edge less the channel's. By our own rule, the glass's valence edge passes over one filled level for every 20 anions, which in oxides usually puts it 0.2 to 0.7 eV under the highest, and with nitrogen can put it further. Its conduction edge passes over up to as many empty levels that are spread over fewer than ten atoms.", "notes_on_the_results": {"why_null": "Most of this design's stacks have no gap, so charge can cross their interfaces and pin the line-up. The mean barriers are left null, as are those of each stack with no gap."}, "run_times": ["r²SCAN and HSE06 on the channel's crystal in our DFT code (8 atoms): 44 s on 16 vCPUs (Intel Xeon).", "melt, quench and vibrations of the glass with PET-MAD, 6 runs (120 atoms): 2,056 to 3,907 s each on 4 vCPUs (AMD EPYC).", "r²SCAN relaxation of the glass in our DFT code, 6 runs (120 atoms): 142 to 683 s each on 16 vCPUs (AMD EPYC, Intel Xeon).", "levels of the glass in our DFT code, once with HSE06 and twice with dielectric-dependent PBE0, 6 runs (120 atoms): 348 to 706 s each on 16 vCPUs (AMD EPYC, Intel Xeon).", "melt and quench of the insulator on the channel with PET-MAD, 10 runs (249 atoms): 599 to 1,864 s each on 16 vCPUs (AMD EPYC, Intel Xeon).", "r²SCAN relaxation of the stack in our DFT code, 10 runs (249 atoms): 312 to 778 s each on 16 vCPUs (AMD EPYC, Intel Xeon)."]}